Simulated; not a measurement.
{"step": "Co(iPr-amd)2* + H* → Co(iPr-amd)* + HiPr-amd*", "abbreviations": {"HiPr-amd": "N,N'-diisopropylacetamidine, C8H18N2", "iPr-amd": "N,N'-diisopropylacetamidinate, C8H17N2"}, "face": "CoAl(110)", "about": "Part of a network of reactions for the thermal atomic layer deposition of CoAl on itself. The slab was cut from the crystal at rev-vdW-DF2's lattice (a = 2.839 Å), and is 6.2 Å thick, with its lowest 50% of atoms held and Al and Co outermost. It's the face that NiAl and RhAl have lowest in rev-vdW-DF2, and its surface energy is 5% above that of CoAl's own lowest, (210), at the middle of the film's range of chemical potentials. In rev-vdW-DF2's tests of this slab with Cl, CO and an adatom, a finer k-mesh than the energies' moved an energy of adsorption by up to 0.02 eV (0.8%), a wider cell (where the site was the same) by 0.006 eV (0.3%), and more held layers by 0.04 eV (1.9%), where the percentages are of those energies' mean size. The clean slab has no moment in rev-vdW-DF2, but r²SCAN+rVV10 has a magnetic state that is 41 meV an atom lower, which isn't used.", "method": "Plane-wave PAW DFT in our DFT code. rev-vdW-DF2 made the structures and vibrations, from starts that learned potentials proposed, and r²SCAN+rVV10, optB88-vdW and RPBE are single points on those structures. optB88-vdW is close kin to rev-vdW-DF2, so their agreement shows little, and RPBE has no dispersion, so it binds large fragments too weakly. A star marks what is adsorbed. Each fragment is alone in its cell on a clean face, where a film that grows is crowded and rough. Energies are electronic, with no zero-point energy unless they say so. The slab is Al56Co56, with its lowest 56 atoms held, in a cell of 1.60 nm² by 25 Å, with a dipole correction. Its k-mesh is 2×2 shifted for structures and 2×2 shifted for energies, which are extrapolated from a Gaussian smearing of 0.2 eV. Each energy had a search for lower electronic states. rev-vdW-DF2's also tested for a magnet, and the other methods have spin only where it found one. Wavenumbers are with the slab held still, so by the reduced mass the stretch of a bond to one of its atoms is too low, by up to about half where that atom is much the lighter. Reactants and products are each at their lowest found, and apart, from runs that aren't among those timed here. For a metal complex that any cycle doses, a whole silane, H2, O2, O3 and N2O, that is only among the forms in which it lands from the gas. Atoms count as bonded within 1.22 times the sum of their covalent radii plus 0.1 Å, and hollows of different stacking aren't told apart.", "search": "The learned potential PET-MAD began 32 scans, and refined the lowest, which it also tried at 24 other places. Another learned potential climbed from 32 copies of the lowest tops. DFT tried 2 of the lowest paths, and a lower one may exist. Moves between sites and conformers are taken to be faster than the step. One calculator jumped between all these structures, which is the likely cause of any warning on its trajectory's energy.", "known_errors": ["Against 15 barriers of small molecules on Ru, Rh, Ir and NiAl, derived from measurements (three are those of functionals that match molecular beams, one of them RPBE), the mean absolute error was 0.41 eV (46% of the mean size) in rev-vdW-DF2, 0.50 (55%) in r²SCAN+rVV10, 0.35 (39%) in optB88-vdW and 0.16 (18%) in RPBE. On average rev-vdW-DF2 put the 7 from the gas 0.56 eV (77%) too low, the 5 splittings on the surface 0.29 eV (31%) too low and the 3 recombinations 0.28 eV (22%) too high. In rev-vdW-DF2, 29 differences between them of over 0.2 eV (0.87 on average) were 58% off, and 86% had the right sign. So rev-vdW-DF2 missed our pass mark (0.2 eV and 25%, with differences under 50% off and 85% right in sign). RPBE met it. Trends between faces are barely tested. No measured case had a halogen, a precursor or a large ligand, or was on Mo or a silicide.", "In all 26 whole reactions that were checked against tabulated enthalpies (of metal halides, carbonyls and RuO₄), all four methods put the way from the gaseous precursor to the film too far uphill, by a mean 1.6 to 1.9 eV a molecule (47% to 57% of the mean size). Their spread doesn't show this error, and how it's shared among the steps is unknown.", "A random 162 steps were searched again on PET-MAD alone, about three times as hard and from another seed. In rev-vdW-DF2 its top was over 0.1 eV lower (about 14% of a typical barrier) in 24, and that much higher in 11. Only 10 of the lower ones were converged saddles that lead to the products, and those were at most 0.5 eV lower.", "As a test of the program alone, VASP made r²SCAN+rVV10 single points on the same structures for 1099 steps of smaller fragments without spin. Its barriers differed from our DFT code's by a mean 0.004 eV (0.6% of their mean size), and by at most 0.03."], "outcome": "The top is a saddle that was converged on DFT's forces, with a negative curvature along its mode. DFT relaxations from its two sides gave the structures before and after it. Those could stop at 0.05 eV/Å, so either may be a shelf and no true minimum.", "top_above_the_reactants_eV": {"rev-vdW-DF2": 2.12, "r²SCAN+rVV10": 2.11, "optB88-vdW": 2.36, "RPBE": 2.61, "range": "0.50 eV, 22% of their mean size (0.25 eV without RPBE)"}, "reaction_energy_eV": {"rev-vdW-DF2": -0.67, "optB88-vdW": -0.43, "RPBE": -0.52, "signs": "agree"}, "rates": {"about": "By transition-state theory, at kT/h over the highest in free energy of the top and the two sides, with no tunnelling, diffusion or count of equivalent paths. Where two fragments meet, a constant is per site, and is to be multiplied by both coverages. The adsorbate's atoms vibrate harmonically on a rigid slab, with imaginary modes and those under 50 cm⁻¹ raised to that, which understates the entropy of what is loosely bound.", "°C": [200, 300, 400], "forward": {"rev-vdW-DF2_zero_point_change_to_the_top_eV": -0.05, "rev-vdW-DF2_prefactor_over_the_top_at_300_°C_per_s": "1.6e+11", "log10_rate_constant_per_s": {"rev-vdW-DF2": [-10.9, -7.0, -4.3], "r²SCAN+rVV10": [-10.7, -6.9, -4.2], "optB88-vdW": [-13.4, -9.2, -6.1], "RPBE": [-16.0, -11.3, -8.0], "range": [5.3, 4.4, 3.8], "range_without_RPBE": [2.7, 2.3, 1.9]}}, "backward": {"rev-vdW-DF2_zero_point_change_to_the_top_eV": -0.23, "rev-vdW-DF2_prefactor_over_the_top_at_300_°C_per_s": "1.9e+12", "log10_rate_constant_per_s": {"rev-vdW-DF2": [-15.0, -10.2, -6.8], "r²SCAN+rVV10": [-16.5, -11.4, -7.9], "optB88-vdW": [-15.0, -10.2, -6.8], "RPBE": [-18.7, -13.2, -9.4], "range": [3.7, 3.0, 2.6], "range_without_RPBE": [1.5, 1.2, 1.1]}}}, "in_rev-vdW-DF2": {"apart": {"Co(iPr-amd)2*": "Co to 2 Al and 2 Co; N to 1 Al (×2)", "H*": "H to 2 Co", "Co(iPr-amd)*": "Co to 2 Al and 2 Co; N to 1 Al and 1 Co; H to 1 Co", "HiPr-amd*": "C to 1 Co; N to 1 Al and 1 Co; N to 1 Co"}, "along_the_path": {"before": {"eV_against_the_top_on_the_structures_mesh": -1.8, "parting_Co1–N34_Å": 2.07, "forming_N34–H56_Å": 4.13, "bonded": "Co to 1 Al and 1 Co; C to 1 Co; N to 1 Co (×2); N to 1 Al (×2); H to 1 Co; H to 1 Al and 2 Co"}, "top": {"eV_against_the_top_on_the_structures_mesh": 0.0, "parting_Co1–N34_Å": 3.58, "forming_N34–H56_Å": 1.31, "bonded": "Co to 2 Al and 2 Co; C to 1 Co; N to 1 Co (×2); N to 1 Al (×2); H to 1 Co (×2)"}, "after": {"eV_against_the_top_on_the_structures_mesh": -0.48, "parting_Co1–N34_Å": 4.01, "forming_N34–H56_Å": 1.04, "bonded": "Co to 2 Al and 2 Co; C to 1 Co; N to 1 Co (×2); N to 1 Al"}}, "at_the_top": {"bonds_to_the_slab_Å": {"Co1–Co(s)": [2.18, 2.5], "Co1–Al(s)": [2.5, 2.71], "C6–Co(s)": [2.08], "N7–Co(s)": [2.01], "N18–Al(s)": [1.97], "N34–Al(s)": [2.18], "H38–Co(s)": [1.78], "N45–Co(s)": [2.04], "H51–Co(s)": [1.82]}, "own_bonds_Å": {"C2–C6": 1.52, "Co1–N7": 2.0, "C6–N7": 1.4, "N7–C8": 1.49, "C8–C10": 1.54, "C8–C14": 1.52, "Co1–N18": 2.08, "C6–N18": 1.47, "N18–C19": 1.49, "C19–C21": 1.53, "C19–C25": 1.52, "C29–C33": 1.52, "C33–N34": 1.38, "N34–C35": 1.49, "C35–C37": 1.51, "C35–C41": 1.53, "C33–N45": 1.33, "N45–C46": 1.5, "C46–C48": 1.52, "C46–C52": 1.52, "N34–H56": 1.31}, "bader_charge_e": -1.63, "bader_charges_e": {"Co1": 0.06, "C2": -0.02, "C6": 0.51, "N7": -1.03, "C8": 0.32, "C10": 0.02, "C14": 0.0, "N18": -1.24, "C19": 0.34, "C21": 0.02, "C25": 0.0, "C29": 0.01, "C33": 0.95, "N34": -1.17, "C35": 0.33, "C37": -0.03, "C41": 0.01, "N45": -1.06, "C46": 0.32, "C48": 0.0, "C52": 0.01}, "work_function_eV": {"clean": 5.01, "with_it": 3.18}, "d_band_centre_of_the_bonded_atoms_when_clean_eV": -0.72, "moment_of_the_cell_μB": 2.76, "largest_move_of_a_slab_atom_Å": 0.52, "wavenumbers_cm-1": "1323i 64 75 78 82 85 87 97 98 107 116 122 143 146 148 153 155 163 173 180 191 201 204 208 222 225 246 250 257 264 274 285 295 298 306 326 343 364 371 375 399 408 418 429 439 451 467 473 481 508 516 518 570 577 605 612 752 761 775 810 850 851 863 874 880 893 906 909 920 921 926 927 940 946 965 986 995 1003 1033 1054 1078 1083 1086 1095 1102 1106 1127 1128 1138 1147 1147 1152 1165 1246 1259 1272 1283 1286 1289 1294 1301 1304 1316 1323 1329 1336 1342 1346 1352 1353 1358 1358 1363 1386 1388 1398 1404 1407 1408 1411 1416 1420 1428 1429 1432 1433 1437 1437 1442 1455 1460 1464 1472 1482 2447 2562 2795 2842 2845 2874 2894 2914 2921 2927 2934 2948 2948 2950 2951 2955 2957 2961 2975 2977 2981 2985 2996 2996 3000 3002 3002 3008 3012 3023 3056 3067 3068 3071", "structure_Å": "Co1 0.00 0.00 1.62; C2 -1.54 -3.45 2.75; H3 -1.24 -3.48 3.81; H4 -1.12 -4.36 2.28; H5 -2.64 -3.52 2.68; C6 -1.03 -2.19 2.08; N7 -1.65 -0.95 2.22; C8 -2.89 -0.73 3.02; H9 -3.71 -1.32 2.56; C10 -2.76 -1.15 4.49; H11 -2.59 -2.22 4.64; H12 -3.70 -0.89 5.00; H13 -1.96 -0.58 4.98; C14 -3.27 0.74 3.02; H15 -2.53 1.32 3.60; H16 -3.32 1.18 2.00; H17 -4.26 0.88 3.47; N18 0.42 -1.99 2.04; C19 1.21 -2.46 3.21; H20 0.99 -3.53 3.36; C21 0.85 -1.70 4.49; H22 -0.21 -1.81 4.77; H23 1.06 -0.63 4.36; H24 1.46 -2.07 5.34; C25 2.70 -2.32 2.95; H26 2.98 -1.27 2.80; H27 3.28 -2.72 3.80; H28 3.01 -2.89 2.05; C29 2.04 2.39 4.26; H30 2.03 3.22 4.98; H31 2.83 1.68 4.55; H32 1.09 1.84 4.37; C33 2.18 2.81 2.81; N34 1.08 3.37 2.21; C35 0.00 3.89 3.09; H36 -0.05 3.25 3.99; C37 -1.36 3.76 2.44; H38 -1.37 4.42 1.50; H39 -1.62 2.72 2.23; H40 -2.15 4.21 3.06; C41 0.31 5.32 3.54; H42 1.30 5.39 4.02; H43 -0.45 5.66 4.26; H44 0.31 6.00 2.68; N45 3.28 2.55 2.11; C46 4.50 2.52 2.99; H47 4.19 2.87 3.98; C48 5.50 3.59 2.57; H49 6.35 3.62 3.27; H50 5.03 4.59 2.54; H51 5.99 3.35 1.58; C52 5.12 1.14 3.18; H53 5.91 1.20 3.95; H54 4.37 0.41 3.51; H55 5.59 0.73 2.27; H56 1.40 4.35 1.39; Al(s) 0.97 -2.05 0.15; Al(s) -1.37 1.24 -0.07; Co(s) 1.07 0.49 -0.22; Co(s) -1.59 -1.35 0.25; Al(s) 0.90 2.86 0.09; Co(s) -1.40 3.73 -0.14; Co(s) 3.31 2.15 0.11; Co(s) 5.61 3.72 -0.16"}}, "notes": ["Whatever has over nine atoms other than H is in a wider cell than the rest. Each energy is taken against its own cell's clean slab."], "doubts": ["Some of these results are doubtful; see the notes after them."], "notes_on_the_results": {"doubts": ["Co(iPr-amd)2* has a moment, but r²SCAN+rVV10 would make the whole slab a magnet. So that method ran without spin, and its energy includes rev-vdW-DF2's change with spin, of -0.14 eV.", "Co(iPr-amd)2* had the program's warning on its electronic state: unconfirmed state.", "Co(iPr-amd)* has a moment, but r²SCAN+rVV10 would make the whole slab a magnet. So that method ran without spin, and its energy includes rev-vdW-DF2's change with spin, of -0.46 eV.", "Co(iPr-amd)* had the program's warning on its electronic state: unconfirmed state.", "HiPr-amd* had the program's warning on its electronic state: unconfirmed nonmagnetic state.", "The top has a moment, but r²SCAN+rVV10 would make the whole slab a magnet. So that method ran without spin, and its energy includes rev-vdW-DF2's change with spin, of -0.27 eV."]}, "run_times": ["a search for a fragment's poses with the learned potential PET-MAD (167 atoms): 3,396 s on 16 vCPUs (AMD EPYC).", "a search for a step's saddles with the learned potential PET-MAD (168 atoms): 4,164 s on 16 vCPUs (AMD EPYC).", "rev-vdW-DF2 search for a saddle and its ends in our DFT code, with the learned potential PET-MAD choosing the steps (168 atoms): 4,255 s on 16 vCPUs (AMD EPYC).", "rev-vdW-DF2 relaxation of a slab in our DFT code (112 atoms): 90 s on 16 vCPUs (AMD EPYC).", "rev-vdW-DF2 single point on a slab in our DFT code, with a search for lower electronic states, 4 runs (112 to 168 atoms): 39 to 1,144 s each on 16 vCPUs (AMD EPYC, Intel Xeon).", "r²SCAN+rVV10 single point on a slab in our DFT code, with a search for lower electronic states, 2 runs (112 to 168 atoms): 229 to 414 s each on 16 vCPUs (AMD EPYC, Intel Xeon).", "optB88-vdW single point on a slab in our DFT code, with a search for lower electronic states, 2 runs (112 to 168 atoms): 59 to 2,227 s each on 16 vCPUs (AMD EPYC, Intel Xeon).", "RPBE single point on a slab in our DFT code, with a search for lower electronic states, 2 runs (112 to 168 atoms): 37 to 1,373 s each on 16 vCPUs (AMD EPYC).", "searches for saddles and their ends with a learned potential, and not DFT (168 atoms): 41 s on one shared H100.", "rev-vdW-DF2 force constants of an adsorbate by finite differences in our DFT code, 10 runs (168 atoms): 1,444 to 5,234 s each on 16 vCPUs (AMD EPYC, Intel Xeon)."]}